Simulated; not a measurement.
{"material": "amorphous Zr₀.₇Al₀.₃O₁.₈₅ on 4H-SiC", "family": "amorphous insulators on GaN and silicon carbide", "design": {"channel": "4H-SiC", "host": "Zr", "guest": "Al", "share": 0.3, "nitrogen": 0}, "what": "one periodic stack of amorphous Zr₀.₇Al₀.₃O₁.₈₅ and 4H-SiC(0001), with two interfaces", "formula": "Al10Zr24C120H24O75Si120", "method": "Quenched from the melt with the learned potential PET-MAD, and partly relaxed in r²SCAN with the channel's inner planes held. The barriers use this stack's line-up, HSE06 edges for the channel, and dielectric-dependent PBE0 edges for the vibrating glass. The channel is two mirrored halves, whose backs are capped with hydrogen and face each other across a gap.", "check_against_measurements": {"summary": "Barriers for holes were compared with 18 photoemission values from three groups, mostly of simple oxides on GaN. A change of insulator within one group's values was 0.63 eV off, against 1.03 eV for predicting no change, but among the metal oxides alone it was hardly better than predicting no change. Barriers for electrons failed the same check (1.6 eV off, no better than no change), and oxynitrides, the interface's own dipole and the other properties are unchecked.", "properties": {"barrier for holes": {"bar": "missed, with an error in a change of 0.63 eV, where 0.5 was allowed and predicting no change gives 1.03", "least_change_taken_as_resolved": "0.65 eV"}}, "failed": {"barrier for electrons": "an error in a change of 1.63 eV, against a bar of 0.50 and 1.60 for predicting no change"}}, "known_limit": "Against 12 measured cases on GaN and SiC, ten of this method's conduction edges were within about 0.8 eV, as often high as low. MgO's was about 3 eV too low, and that of an oxide of Al and Ti 1.5 eV too high. So a change in the barrier for electrons between insulators was no better than predicting none.", "caveats": ["By our own rule, a cell is partly crystallised if its cations' strongest Bragg peak is over half a perfect crystal's. Glassy ones have 0.15 to 0.4 of it, and some lie between.", "The hybrid's gaps of these glasses can miss those of real films by about 2 eV either way. Silica's is 9.9 eV against a measured 8.9 (Afanas'ev and Stesmans, 2000), and MgO's barriers on GaN are 2.3 eV for holes and 0.1 for electrons, against a measured 1.2 and 2.8 (Supardan and colleagues, 2019)."], "quench_ps": 13.8, "partly_crystallised": false, "strongest_bragg_peak_of_the_cations": 0.36, "barriers_ev": {"electrons": 0.395, "holes": 2.497}, "r2scan_gap_at_one_k_point_ev": 2.745, "largest_force_left_ev_angstrom": 0.053, "structure_from_learned_potential": {"lattice_angstrom": [[9.228, 5.328, 0.0], [-9.228, 5.328, 0.0], [0.0, 0.0, 43.219]], "sites_fractional": [["Si", 0.0023, 0.5022, 0.6338], ["Si", 0.1715, 0.8358, 0.6348], ["Si", 0.0043, 0.0042, 0.635], ["Si", 0.1706, 0.3356, 0.634], ["Si", 0.3357, 0.6687, 0.6349], ["Si", 0.3359, 0.1656, 0.6346], ["Si", 0.5023, 0.5016, 0.6344], ["Si", 0.6703, 0.8347, 0.6347], ["Si", 0.5008, 0.0012, 0.6344], ["Si", 0.669, 0.3337, 0.6339], ["Si", 0.8354, 0.668, 0.6337], ["Si", 0.8347, 0.1687, 0.6344], ["C", 0.169, 0.6691, 0.6198], ["C", 0.3353, 0.0004, 0.6194], ["C", 0.1699, 0.1677, 0.6196], ["C", 0.3361, 0.5023, 0.6197], ["C", 0.5034, 0.8358, 0.6203], ["C", 0.5012, 0.3335, 0.6203], ["C", 0.6694, 0.668, 0.6195], ["C", 0.8369, 0.0021, 0.6204], ["C", 0.6673, 0.1668, 0.6194], ["C", 0.8344, 0.5015, 0.6192], ["C", 0.003, 0.8355, 0.6206], ["C", 0.0024, 0.3348, 0.62], ["Si", 0.1671, 0.6673, 0.5761], ["Si", 0.3336, 0.9999, 0.5759], ["Si", 0.1671, 0.1666, 0.576], ["Si", 0.3338, 0.5005, 0.5761], ["Si", 0.5006, 0.8338, 0.5763], ["Si", 0.4999, 0.3332, 0.5762], ["Si", 0.667, 0.6668, 0.5759], ["Si", 0.834, 0.0003, 0.5763], ["Si", 0.6665, 0.1664, 0.5759], ["Si", 0.8332, 0.5003, 0.5758], ["Si", 0.0005, 0.8338, 0.5763], ["Si", 0.0004, 0.3335, 0.5761], ["C", 0.1667, 0.5, 0.5614], ["C", 0.3333, 0.8333, 0.5614], ["C", 0.1667, 1.0, 0.5614], ["C", 0.3333, 0.3333, 0.5614], ["C", 0.5, 0.6667, 0.5614], ["C", 0.5, 0.1667, 0.5614], ["C", 0.6667, 0.5, 0.5614], ["C", 0.8333, 0.8333, 0.5614], ["C", 0.6667, 1.0, 0.5614], ["C", 0.8333, 0.3333, 0.5614], ["C", 0.0, 0.6667, 0.5614], ["C", 0.0, 0.1667, 0.5614], ["Si", 0.1667, 0.5, 0.5176], ["Si", 0.3333, 0.8333, 0.5176], ["Si", 0.1667, 1.0, 0.5176], ["Si", 0.3333, 0.3333, 0.5176], ["Si", 0.5, 0.6667, 0.5176], ["Si", 0.5, 0.1667, 0.5176], ["Si", 0.6667, 0.5, 0.5176], ["Si", 0.8333, 0.8333, 0.5176], ["Si", 0.6667, 1.0, 0.5176], ["Si", 0.8333, 0.3333, 0.5176], ["Si", 0.0, 0.6667, 0.5176], ["Si", 0.0, 0.1667, 0.5176], ["C", 0.1667, 0.6667, 0.503], ["C", 0.3333, 0.0, 0.503], ["C", 0.1667, 0.1667, 0.503], ["C", 0.3333, 0.5, 0.503], ["C", 0.5, 0.8333, 0.503], ["C", 0.5, 0.3333, 0.503], ["C", 0.6667, 0.6667, 0.503], ["C", 0.8333, 0.0, 0.503], ["C", 0.6667, 0.1667, 0.503], ["C", 0.8333, 0.5, 0.503], ["C", 0.0, 0.8333, 0.503], ["C", 0.0, 0.3333, 0.503], ["Si", 0.1667, 0.6667, 0.4593], ["Si", 0.3333, 0.0, 0.4593], ["Si", 0.1667, 0.1667, 0.4593], ["Si", 0.3333, 0.5, 0.4593], ["Si", 0.5, 0.8333, 0.4593], ["Si", 0.5, 0.3333, 0.4593], ["Si", 0.6667, 0.6667, 0.4593], ["Si", 0.8333, 0.0, 0.4593], ["Si", 0.6667, 0.1667, 0.4593], ["Si", 0.8333, 0.5, 0.4593], ["Si", 0.0, 0.8333, 0.4593], ["Si", 0.0, 0.3333, 0.4593], ["C", 1.0, 0.5, 0.4449], ["C", 0.1667, 0.8333, 0.4449], ["C", 0.0, 0.0, 0.4449], ["C", 0.1667, 0.3333, 0.4449], ["C", 0.3333, 0.6667, 0.4449], ["C", 0.3333, 0.1667, 0.4449], ["C", 0.5, 0.5, 0.4449], ["C", 0.6667, 0.8333, 0.4449], ["C", 0.5, 1.0, 0.4449], ["C", 0.6667, 0.3333, 0.4449], ["C", 0.8333, 0.6667, 0.4449], ["C", 0.8333, 0.1667, 0.4449], ["Si", 1.0, 0.5, 0.401], ["Si", 0.1667, 0.8333, 0.401], ["Si", 0.0, 0.0, 0.401], ["Si", 0.1667, 0.3333, 0.401], ["Si", 0.3333, 0.6667, 0.401], ["Si", 0.3333, 0.1667, 0.401], ["Si", 0.5, 0.5, 0.401], ["Si", 0.6667, 0.8333, 0.401], ["Si", 0.5, 1.0, 0.401], ["Si", 0.6667, 0.3333, 0.401], ["Si", 0.8333, 0.6667, 0.401], ["Si", 0.8333, 0.1667, 0.401], ["C", 0.1667, 0.6667, 0.3865], ["C", 0.3333, 0.0, 0.3865], ["C", 0.1667, 0.1667, 0.3865], ["C", 0.3333, 0.5, 0.3865], ["C", 0.5, 0.8333, 0.3865], ["C", 0.5, 0.3333, 0.3865], ["C", 0.6667, 0.6667, 0.3865], ["C", 0.8333, 0.0, 0.3865], ["C", 0.6667, 0.1667, 0.3865], ["C", 0.8333, 0.5, 0.3865], ["C", 0.0, 0.8333, 0.3865], ["C", 0.0, 0.3333, 0.3865], ["H", 0.1667, 0.6667, 0.3617], ["H", 0.3333, 0.0, 0.3617], ["H", 0.1667, 0.1667, 0.3617], ["H", 0.3333, 0.5, 0.3617], ["H", 0.5, 0.8333, 0.3617], ["H", 0.5, 0.3333, 0.3617], ["H", 0.6667, 0.6667, 0.3617], ["H", 0.8333, 0.0, 0.3617], ["H", 0.6667, 0.1667, 0.3617], ["H", 0.8333, 0.5, 0.3617], ["H", 0.0, 0.8333, 0.3617], ["H", 0.0, 0.3333, 0.3617], ["Si", 0.9986, 0.5017, 0.9988], ["Si", 0.1653, 0.8345, 0.9999], ["Si", 0.9956, 0.0026, 0.0018], ["Si", 0.1658, 0.3322, 0.0019], ["Si", 0.3288, 0.6623, 0.9995], ["Si", 0.3331, 0.1681, 0.0006], ["Si", 0.5013, 0.5016, 0.9985], ["Si", 0.667, 0.8362, 0.9995], ["Si", 0.4962, 0.0003, 0.001], ["Si", 0.666, 0.3366, 0.0016], ["Si", 0.8362, 0.6775, 0.996], ["Si", 0.8278, 0.1703, 0.9992], ["C", 0.1648, 0.6671, 0.0141], ["C", 0.3308, 0.0006, 0.0146], ["C", 0.1652, 0.1662, 0.0154], ["C", 0.3341, 0.4994, 0.0146], ["C", 0.4978, 0.8316, 0.0136], ["C", 0.4984, 0.3354, 0.0146], ["C", 0.6682, 0.6698, 0.0128], ["C", 0.8297, 0.0037, 0.0147], ["C", 0.6634, 0.1679, 0.0154], ["C", 0.8351, 0.5083, 0.013], ["C", 0.999, 0.8362, 0.014], ["C", 0.9977, 0.3347, 0.0139], ["Si", 0.1661, 0.6665, 0.0579], ["Si", 0.3328, 0.0001, 0.0583], ["Si", 0.1665, 0.1664, 0.0587], ["Si", 0.334, 0.5001, 0.0582], ["Si", 0.4997, 0.8326, 0.0579], ["Si", 0.4995, 0.3338, 0.0582], ["Si", 0.6674, 0.6671, 0.0574], ["Si", 0.8324, 0.0008, 0.0583], ["Si", 0.6663, 0.1668, 0.0585], ["Si", 0.8343, 0.5027, 0.0574], ["Si", 0.9993, 0.8329, 0.058], ["Si", 0.9992, 0.3336, 0.058], ["C", 0.1667, 0.5, 0.0727], ["C", 0.3333, 0.8333, 0.0727], ["C", 0.1667, 1.0, 0.0727], ["C", 0.3333, 0.3333, 0.0727], ["C", 0.5, 0.6667, 0.0727], ["C", 0.5, 0.1667, 0.0727], ["C", 0.6667, 0.5, 0.0727], ["C", 0.8333, 0.8333, 0.0727], ["C", 0.6667, 1.0, 0.0727], ["C", 0.8333, 0.3333, 0.0727], ["C", 0.0, 0.6667, 0.0727], ["C", 0.0, 0.1667, 0.0727], ["Si", 0.1667, 0.5, 0.1165], ["Si", 0.3333, 0.8333, 0.1165], ["Si", 0.1667, 1.0, 0.1165], ["Si", 0.3333, 0.3333, 0.1165], ["Si", 0.5, 0.6667, 0.1165], ["Si", 0.5, 0.1667, 0.1165], ["Si", 0.6667, 0.5, 0.1165], ["Si", 0.8333, 0.8333, 0.1165], ["Si", 0.6667, 1.0, 0.1165], ["Si", 0.8333, 0.3333, 0.1165], ["Si", 0.0, 0.6667, 0.1165], ["Si", 0.0, 0.1667, 0.1165], ["C", 0.1667, 0.6667, 0.1311], ["C", 0.3333, 0.0, 0.1311], ["C", 0.1667, 0.1667, 0.1311], ["C", 0.3333, 0.5, 0.1311], ["C", 0.5, 0.8333, 0.1311], ["C", 0.5, 0.3333, 0.1311], ["C", 0.6667, 0.6667, 0.1311], ["C", 0.8333, 0.0, 0.1311], ["C", 0.6667, 0.1667, 0.1311], ["C", 0.8333, 0.5, 0.1311], ["C", 0.0, 0.8333, 0.1311], ["C", 0.0, 0.3333, 0.1311], ["Si", 0.1667, 0.6667, 0.1748], ["Si", 0.3333, 0.0, 0.1748], ["Si", 0.1667, 0.1667, 0.1748], ["Si", 0.3333, 0.5, 0.1748], ["Si", 0.5, 0.8333, 0.1748], ["Si", 0.5, 0.3333, 0.1748], ["Si", 0.6667, 0.6667, 0.1748], ["Si", 0.8333, 0.0, 0.1748], ["Si", 0.6667, 0.1667, 0.1748], ["Si", 0.8333, 0.5, 0.1748], ["Si", 0.0, 0.8333, 0.1748], ["Si", 0.0, 0.3333, 0.1748], ["C", 1.0, 0.5, 0.1892], ["C", 0.1667, 0.8333, 0.1892], ["C", 0.0, 0.0, 0.1892], ["C", 0.1667, 0.3333, 0.1892], ["C", 0.3333, 0.6667, 0.1892], ["C", 0.3333, 0.1667, 0.1892], ["C", 0.5, 0.5, 0.1892], ["C", 0.6667, 0.8333, 0.1892], ["C", 0.5, 1.0, 0.1892], ["C", 0.6667, 0.3333, 0.1892], ["C", 0.8333, 0.6667, 0.1892], ["C", 0.8333, 0.1667, 0.1892], ["Si", 1.0, 0.5, 0.233], ["Si", 0.1667, 0.8333, 0.233], ["Si", 0.0, 0.0, 0.233], ["Si", 0.1667, 0.3333, 0.233], ["Si", 0.3333, 0.6667, 0.233], ["Si", 0.3333, 0.1667, 0.233], ["Si", 0.5, 0.5, 0.233], ["Si", 0.6667, 0.8333, 0.233], ["Si", 0.5, 1.0, 0.233], ["Si", 0.6667, 0.3333, 0.233], ["Si", 0.8333, 0.6667, 0.233], ["Si", 0.8333, 0.1667, 0.233], ["C", 0.1667, 0.6667, 0.2476], ["C", 0.3333, 0.0, 0.2476], ["C", 0.1667, 0.1667, 0.2476], ["C", 0.3333, 0.5, 0.2476], ["C", 0.5, 0.8333, 0.2476], ["C", 0.5, 0.3333, 0.2476], ["C", 0.6667, 0.6667, 0.2476], ["C", 0.8333, 0.0, 0.2476], ["C", 0.6667, 0.1667, 0.2476], ["C", 0.8333, 0.5, 0.2476], ["C", 0.0, 0.8333, 0.2476], ["C", 0.0, 0.3333, 0.2476], ["H", 0.1667, 0.6667, 0.2724], ["H", 0.3333, 0.0, 0.2724], ["H", 0.1667, 0.1667, 0.2724], ["H", 0.3333, 0.5, 0.2724], ["H", 0.5, 0.8333, 0.2724], ["H", 0.5, 0.3333, 0.2724], ["H", 0.6667, 0.6667, 0.2724], ["H", 0.8333, 0.0, 0.2724], ["H", 0.6667, 0.1667, 0.2724], ["H", 0.8333, 0.5, 0.2724], ["H", 0.0, 0.8333, 0.2724], ["H", 0.0, 0.3333, 0.2724], ["O", 0.9959, 0.4919, 0.9601], ["O", 0.7464, 0.6123, 0.8233], ["O", 0.307, 0.633, 0.9624], ["O", 0.9665, 0.3654, 0.9047], ["O", 0.065, 0.1916, 0.7373], ["O", 0.5095, 0.8485, 0.8987], ["O", 0.1576, 0.8287, 0.9621], ["Zr", 0.8543, 0.3261, 0.8037], ["Al", 0.1395, 0.9859, 0.8711], ["O", 0.6801, 0.334, 0.6718], ["Zr", 0.0354, 0.5267, 0.8702], ["Zr", 0.5615, 0.32, 0.7508], ["Zr", 0.4871, 0.1712, 0.8873], ["O", 0.302, 0.1861, 0.8955], ["O", 0.0197, 0.794, 0.8641], ["O", 0.8174, 0.1134, 0.7947], ["O", 0.2796, 0.6908, 0.7832], ["O", 0.4722, 0.6667, 0.7272], ["O", 0.1785, 0.3275, 0.6715], ["O", 0.7656, 0.3194, 0.7292], ["O", 0.0771, 0.1246, 0.8588], ["Zr", 0.794, 0.6655, 0.7708], ["O", 0.585, 0.5112, 0.7768], ["Zr", 0.8735, 0.0251, 0.7583], ["O", 0.6968, 0.7347, 0.9024], ["O", 0.6372, 0.2485, 0.7903], ["O", 0.355, 0.3135, 0.7358], ["Zr", 0.162, 0.144, 0.9362], ["Zr", 0.9177, 0.1561, 0.8765], ["O", 0.1782, 0.4588, 0.8563], ["Zr", 0.199, 0.2021, 0.7019], ["O", 0.4834, 0.4715, 0.8655], ["O", 0.9889, 0.671, 0.7282], ["O", 0.807, 0.1708, 0.9613], ["O", 0.86, 0.5052, 0.7755], ["O", 0.9926, 0.5053, 0.6712], ["O", 0.9064, 0.5678, 0.9043], ["Zr", 0.7976, 0.373, 0.9287], ["O", 0.6742, 0.8262, 0.6723], ["Al", 0.683, 0.9308, 0.8122], ["Al", 0.3496, 0.8387, 0.8807], ["O", 0.3322, 0.1521, 0.6728], ["O", 0.0181, 0.0091, 0.6737], ["O", 0.0533, 0.3999, 0.7844], ["O", 0.0933, 0.0847, 0.7865], ["O", 0.268, 0.936, 0.8966], ["O", 0.8202, 0.0076, 0.9117], ["O", 0.6871, 0.5252, 0.7259], ["Zr", 0.6209, 0.6651, 0.7029], ["O", 0.6627, 0.1669, 0.9077], ["O", 0.3366, 0.6741, 0.6717], ["Zr", 0.5407, 0.4402, 0.8218], ["O", 0.6743, 0.3445, 0.9645], ["O", 0.9591, 0.5432, 0.8299], ["O", 0.4025, 0.2483, 0.7905], ["Zr", 0.3275, 0.6236, 0.8237], ["O", 0.348, 0.4885, 0.9096], ["Al", 0.1525, 0.9667, 0.7989], ["Zr", 0.1738, 0.4793, 0.9327], ["O", 0.3233, 0.1675, 0.9626], ["O", 0.7207, 0.0203, 0.7326], ["O", 0.3009, 0.9613, 0.7816], ["O", 0.1887, 0.0046, 0.7205], ["Zr", 0.2655, 0.3388, 0.8706], ["O", 0.532, 0.7404, 0.8383], ["O", 0.3297, 0.4264, 0.8139], ["Zr", 0.6402, 0.9984, 0.9348], ["O", 0.8495, 0.7117, 0.9568], ["O", 0.0017, 0.7904, 0.7964], ["O", 0.6134, 0.378, 0.9074], ["O", 0.3502, 0.8476, 0.7265], ["O", 0.8458, 0.8259, 0.7328], ["Zr", 0.0777, 0.58, 0.7613], ["O", 0.492, 0.0088, 0.673], ["O", 0.9854, 0.0063, 0.9635], ["O", 0.5136, 0.5072, 0.9607], ["Al", 0.8398, 0.8667, 0.9348], ["O", 0.5374, 0.2697, 0.8459], ["Zr", 0.0694, 0.7641, 0.9212], ["O", 0.474, 0.0092, 0.8578], ["Al", 0.3252, 0.6764, 0.7111], ["O", 0.1129, 0.2632, 0.9072], ["O", 0.754, 0.9734, 0.8517], ["O", 0.5257, 0.9386, 0.7961], ["Al", 0.3874, 0.8693, 0.7668], ["O", 0.1882, 0.6622, 0.906], ["Zr", 0.8408, 0.4882, 0.7], ["Zr", 0.2326, 0.2861, 0.774], ["O", 0.2508, 0.7215, 0.8497], ["O", 0.7556, 0.8447, 0.7876], ["Al", 0.3416, 0.9974, 0.6995], ["O", 0.1817, 0.8519, 0.6733], ["O", 0.8209, 0.1652, 0.6718], ["O", 0.6854, 0.852, 0.9608], ["O", 0.0331, 0.9399, 0.9124], ["Al", 0.633, 0.8219, 0.8747], ["Zr", 0.5538, 0.5274, 0.9154], ["Zr", 0.4569, 0.0874, 0.8154], ["O", 0.1625, 0.3192, 0.9636], ["Al", 0.931, 0.6931, 0.8318], ["O", 0.8773, 0.2892, 0.849], ["Zr", 0.0105, 0.8435, 0.7028], ["Zr", 0.6732, 0.1323, 0.7038], ["O", 0.8422, 0.6713, 0.673], ["O", 0.2439, 0.03, 0.835], ["O", 0.4879, 0.1381, 0.7243], ["O", 0.1606, 0.5399, 0.7267], ["O", 0.5116, 0.5098, 0.6721], ["O", 0.4939, 0.9926, 0.9633]]}, "structure_after_r2scan": {"lattice_angstrom": [[9.228, 5.328, 0.0], [-9.228, 5.328, 0.0], [0.0, 0.0, 43.219]], "sites_fractional": [["Si", 0.0024, 0.5015, 0.6336], ["Si", 0.1716, 0.8348, 0.6345], ["Si", 0.004, 0.0036, 0.6349], ["Si", 0.1706, 0.3348, 0.6339], ["Si", 0.335, 0.6673, 0.6346], ["Si", 0.3363, 0.1651, 0.6342], ["Si", 0.5021, 0.5008, 0.6342], ["Si", 0.6696, 0.8333, 0.6347], ["Si", 0.5004, 0.9999, 0.6341], ["Si", 0.6691, 0.3329, 0.6339], ["Si", 0.8354, 0.667, 0.6335], ["Si", 0.8343, 0.1674, 0.6341], ["C", 0.1689, 0.6682, 0.6197], ["C", 0.3353, 0.9998, 0.6193], ["C", 0.1699, 0.1672, 0.6197], ["C", 0.3358, 0.5014, 0.6197], ["C", 0.5029, 0.8345, 0.6203], ["C", 0.5016, 0.3331, 0.6203], ["C", 0.6692, 0.6671, 0.6195], ["C", 0.8364, 0.001, 0.6204], ["C", 0.6671, 0.166, 0.6194], ["C", 0.8345, 0.5007, 0.6192], ["C", 0.003, 0.835, 0.6207], ["C", 0.0024, 0.3339, 0.6201], ["Si", 0.1671, 0.6671, 0.576], ["Si", 0.3336, 0.9998, 0.5758], ["Si", 0.1671, 0.1665, 0.576], ["Si", 0.3337, 0.5003, 0.5761], ["Si", 0.5006, 0.8336, 0.5763], ["Si", 0.5, 0.3331, 0.5762], ["Si", 0.667, 0.6666, 0.5759], ["Si", 0.8339, 0.0, 0.5763], ["Si", 0.6664, 0.1662, 0.5759], ["Si", 0.8332, 0.5001, 0.5757], ["Si", 0.0005, 0.8336, 0.5762], ["Si", 0.0004, 0.3333, 0.5761], ["C", 0.1667, 0.5, 0.5614], ["C", 0.3333, 0.8333, 0.5614], ["C", 0.1667, 1.0, 0.5614], ["C", 0.3333, 0.3333, 0.5614], ["C", 0.5, 0.6667, 0.5614], ["C", 0.5, 0.1667, 0.5614], ["C", 0.6667, 0.5, 0.5614], ["C", 0.8333, 0.8333, 0.5614], ["C", 0.6667, 1.0, 0.5614], ["C", 0.8333, 0.3333, 0.5614], ["C", 0.0, 0.6667, 0.5614], ["C", 0.0, 0.1667, 0.5614], ["Si", 0.1667, 0.5, 0.5176], ["Si", 0.3333, 0.8333, 0.5176], ["Si", 0.1667, 1.0, 0.5176], ["Si", 0.3333, 0.3333, 0.5176], ["Si", 0.5, 0.6667, 0.5176], ["Si", 0.5, 0.1667, 0.5176], ["Si", 0.6667, 0.5, 0.5176], ["Si", 0.8333, 0.8333, 0.5176], ["Si", 0.6667, 1.0, 0.5176], ["Si", 0.8333, 0.3333, 0.5176], ["Si", 0.0, 0.6667, 0.5176], ["Si", 0.0, 0.1667, 0.5176], ["C", 0.1667, 0.6667, 0.503], ["C", 0.3333, 0.0, 0.503], ["C", 0.1667, 0.1667, 0.503], ["C", 0.3333, 0.5, 0.503], ["C", 0.5, 0.8333, 0.503], ["C", 0.5, 0.3333, 0.503], ["C", 0.6667, 0.6667, 0.503], ["C", 0.8333, 0.0, 0.503], ["C", 0.6667, 0.1667, 0.503], ["C", 0.8333, 0.5, 0.503], ["C", 0.0, 0.8333, 0.503], ["C", 0.0, 0.3333, 0.503], ["Si", 0.1667, 0.6667, 0.4593], ["Si", 0.3333, 0.0, 0.4593], ["Si", 0.1667, 0.1667, 0.4593], ["Si", 0.3333, 0.5, 0.4593], ["Si", 0.5, 0.8333, 0.4593], ["Si", 0.5, 0.3333, 0.4593], ["Si", 0.6667, 0.6667, 0.4593], ["Si", 0.8333, 0.0, 0.4593], ["Si", 0.6667, 0.1667, 0.4593], ["Si", 0.8333, 0.5, 0.4593], ["Si", 0.0, 0.8333, 0.4593], ["Si", 0.0, 0.3333, 0.4593], ["C", 1.0, 0.5, 0.4449], ["C", 0.1667, 0.8333, 0.4449], ["C", 0.0, 0.0, 0.4449], ["C", 0.1667, 0.3333, 0.4449], ["C", 0.3333, 0.6667, 0.4449], ["C", 0.3333, 0.1667, 0.4449], ["C", 0.5, 0.5, 0.4449], ["C", 0.6667, 0.8333, 0.4449], ["C", 0.5, 1.0, 0.4449], ["C", 0.6667, 0.3333, 0.4449], ["C", 0.8333, 0.6667, 0.4449], ["C", 0.8333, 0.1667, 0.4449], ["Si", 1.0, 0.5, 0.401], ["Si", 0.1667, 0.8333, 0.401], ["Si", 0.0, 0.0, 0.401], ["Si", 0.1667, 0.3333, 0.401], ["Si", 0.3333, 0.6667, 0.401], ["Si", 0.3333, 0.1667, 0.401], ["Si", 0.5, 0.5, 0.401], ["Si", 0.6667, 0.8333, 0.401], ["Si", 0.5, 1.0, 0.401], ["Si", 0.6667, 0.3333, 0.401], ["Si", 0.8333, 0.6667, 0.401], ["Si", 0.8333, 0.1667, 0.401], ["C", 0.1667, 0.6667, 0.3865], ["C", 0.3333, 0.0, 0.3865], ["C", 0.1667, 0.1667, 0.3865], ["C", 0.3333, 0.5, 0.3865], ["C", 0.5, 0.8333, 0.3865], ["C", 0.5, 0.3333, 0.3865], ["C", 0.6667, 0.6667, 0.3865], ["C", 0.8333, 0.0, 0.3865], ["C", 0.6667, 0.1667, 0.3865], ["C", 0.8333, 0.5, 0.3865], ["C", 0.0, 0.8333, 0.3865], ["C", 0.0, 0.3333, 0.3865], ["H", 0.1667, 0.6667, 0.3617], ["H", 0.3333, 0.0, 0.3617], ["H", 0.1667, 0.1667, 0.3617], ["H", 0.3333, 0.5, 0.3617], ["H", 0.5, 0.8333, 0.3617], ["H", 0.5, 0.3333, 0.3617], ["H", 0.6667, 0.6667, 0.3617], ["H", 0.8333, 0.0, 0.3617], ["H", 0.6667, 0.1667, 0.3617], ["H", 0.8333, 0.5, 0.3617], ["H", 0.0, 0.8333, 0.3617], ["H", 0.0, 0.3333, 0.3617], ["Si", 0.9975, 0.4984, 0.9989], ["Si", 0.1641, 0.8315, 0.9998], ["Si", 0.9944, 0.9998, 0.002], ["Si", 0.1646, 0.3294, 0.0019], ["Si", 0.3275, 0.6595, 0.9994], ["Si", 0.3322, 0.1657, 0.0005], ["Si", 0.5007, 0.4993, 0.9987], ["Si", 0.666, 0.8332, 0.9998], ["Si", 0.4952, 0.9978, 0.0008], ["Si", 0.6649, 0.334, 0.0016], ["Si", 0.835, 0.6742, 0.9963], ["Si", 0.826, 0.1668, 0.999], ["C", 0.1639, 0.6647, 0.014], ["C", 0.33, 0.9982, 0.0144], ["C", 0.1643, 0.1639, 0.0154], ["C", 0.3331, 0.4971, 0.0145], ["C", 0.4966, 0.8293, 0.0135], ["C", 0.4977, 0.3331, 0.0146], ["C", 0.6672, 0.6673, 0.013], ["C", 0.8288, 0.0012, 0.0147], ["C", 0.6623, 0.1655, 0.0153], ["C", 0.8342, 0.5053, 0.013], ["C", 0.9984, 0.8339, 0.0141], ["C", 0.9966, 0.3317, 0.0139], ["Si", 0.1659, 0.666, 0.0579], ["Si", 0.3327, 0.9997, 0.0582], ["Si", 0.1663, 0.166, 0.0587], ["Si", 0.3338, 0.4996, 0.0581], ["Si", 0.4994, 0.8321, 0.0578], ["Si", 0.4993, 0.3333, 0.0582], ["Si", 0.6672, 0.6666, 0.0575], ["Si", 0.8321, 0.0005, 0.0583], ["Si", 0.666, 0.1662, 0.0584], ["Si", 0.8342, 0.5023, 0.0575], ["Si", 0.9992, 0.8326, 0.058], ["Si", 0.9989, 0.3329, 0.058], ["C", 0.1667, 0.5, 0.0727], ["C", 0.3333, 0.8333, 0.0727], ["C", 0.1667, 1.0, 0.0727], ["C", 0.3333, 0.3333, 0.0727], ["C", 0.5, 0.6667, 0.0727], ["C", 0.5, 0.1667, 0.0727], ["C", 0.6667, 0.5, 0.0727], ["C", 0.8333, 0.8333, 0.0727], ["C", 0.6667, 1.0, 0.0727], ["C", 0.8333, 0.3333, 0.0727], ["C", 0.0, 0.6667, 0.0727], ["C", 0.0, 0.1667, 0.0727], ["Si", 0.1667, 0.5, 0.1165], ["Si", 0.3333, 0.8333, 0.1165], ["Si", 0.1667, 1.0, 0.1165], ["Si", 0.3333, 0.3333, 0.1165], ["Si", 0.5, 0.6667, 0.1165], ["Si", 0.5, 0.1667, 0.1165], ["Si", 0.6667, 0.5, 0.1165], ["Si", 0.8333, 0.8333, 0.1165], ["Si", 0.6667, 1.0, 0.1165], ["Si", 0.8333, 0.3333, 0.1165], ["Si", 0.0, 0.6667, 0.1165], ["Si", 0.0, 0.1667, 0.1165], ["C", 0.1667, 0.6667, 0.1311], ["C", 0.3333, 0.0, 0.1311], ["C", 0.1667, 0.1667, 0.1311], ["C", 0.3333, 0.5, 0.1311], ["C", 0.5, 0.8333, 0.1311], ["C", 0.5, 0.3333, 0.1311], ["C", 0.6667, 0.6667, 0.1311], ["C", 0.8333, 0.0, 0.1311], ["C", 0.6667, 0.1667, 0.1311], ["C", 0.8333, 0.5, 0.1311], ["C", 0.0, 0.8333, 0.1311], ["C", 0.0, 0.3333, 0.1311], ["Si", 0.1667, 0.6667, 0.1748], ["Si", 0.3333, 0.0, 0.1748], ["Si", 0.1667, 0.1667, 0.1748], ["Si", 0.3333, 0.5, 0.1748], ["Si", 0.5, 0.8333, 0.1748], ["Si", 0.5, 0.3333, 0.1748], ["Si", 0.6667, 0.6667, 0.1748], ["Si", 0.8333, 0.0, 0.1748], ["Si", 0.6667, 0.1667, 0.1748], ["Si", 0.8333, 0.5, 0.1748], ["Si", 0.0, 0.8333, 0.1748], ["Si", 0.0, 0.3333, 0.1748], ["C", 1.0, 0.5, 0.1892], ["C", 0.1667, 0.8333, 0.1892], ["C", 0.0, 0.0, 0.1892], ["C", 0.1667, 0.3333, 0.1892], ["C", 0.3333, 0.6667, 0.1892], ["C", 0.3333, 0.1667, 0.1892], ["C", 0.5, 0.5, 0.1892], ["C", 0.6667, 0.8333, 0.1892], ["C", 0.5, 1.0, 0.1892], ["C", 0.6667, 0.3333, 0.1892], ["C", 0.8333, 0.6667, 0.1892], ["C", 0.8333, 0.1667, 0.1892], ["Si", 1.0, 0.5, 0.233], ["Si", 0.1667, 0.8333, 0.233], ["Si", 0.0, 0.0, 0.233], ["Si", 0.1667, 0.3333, 0.233], ["Si", 0.3333, 0.6667, 0.233], ["Si", 0.3333, 0.1667, 0.233], ["Si", 0.5, 0.5, 0.233], ["Si", 0.6667, 0.8333, 0.233], ["Si", 0.5, 1.0, 0.233], ["Si", 0.6667, 0.3333, 0.233], ["Si", 0.8333, 0.6667, 0.233], ["Si", 0.8333, 0.1667, 0.233], ["C", 0.1667, 0.6667, 0.2476], ["C", 0.3333, 0.0, 0.2476], ["C", 0.1667, 0.1667, 0.2476], ["C", 0.3333, 0.5, 0.2476], ["C", 0.5, 0.8333, 0.2476], ["C", 0.5, 0.3333, 0.2476], ["C", 0.6667, 0.6667, 0.2476], ["C", 0.8333, 0.0, 0.2476], ["C", 0.6667, 0.1667, 0.2476], ["C", 0.8333, 0.5, 0.2476], ["C", 0.0, 0.8333, 0.2476], ["C", 0.0, 0.3333, 0.2476], ["H", 0.1667, 0.6667, 0.2724], ["H", 0.3333, 0.0, 0.2724], ["H", 0.1667, 0.1667, 0.2724], ["H", 0.3333, 0.5, 0.2724], ["H", 0.5, 0.8333, 0.2724], ["H", 0.5, 0.3333, 0.2724], ["H", 0.6667, 0.6667, 0.2724], ["H", 0.8333, 0.0, 0.2724], ["H", 0.6667, 0.1667, 0.2724], ["H", 0.8333, 0.5, 0.2724], ["H", 0.0, 0.8333, 0.2724], ["H", 0.0, 0.3333, 0.2724], ["O", 0.9949, 0.4865, 0.9601], ["O", 0.7408, 0.6111, 0.8232], ["O", 0.3056, 0.6287, 0.9622], ["O", 0.9637, 0.3539, 0.9051], ["O", 0.0714, 0.1904, 0.7378], ["O", 0.5028, 0.8376, 0.8986], ["O", 0.1556, 0.8234, 0.962], ["Zr", 0.8552, 0.3251, 0.8042], ["Al", 0.1385, 0.9787, 0.8714], ["O", 0.6807, 0.333, 0.6719], ["Zr", 0.0288, 0.5116, 0.8705], ["Zr", 0.567, 0.3158, 0.7507], ["Zr", 0.4833, 0.1588, 0.8873], ["O", 0.2932, 0.1677, 0.8949], ["O", 0.0136, 0.7888, 0.8644], ["O", 0.8271, 0.114, 0.7938], ["O", 0.2862, 0.6876, 0.7824], ["O", 0.469, 0.6615, 0.7267], ["O", 0.1797, 0.3271, 0.6716], ["O", 0.7651, 0.3165, 0.7288], ["O", 0.0715, 0.1117, 0.8588], ["Zr", 0.793, 0.6605, 0.7707], ["O", 0.5852, 0.5011, 0.777], ["Zr", 0.8782, 0.0214, 0.757], ["O", 0.6901, 0.7247, 0.9023], ["O", 0.6393, 0.2428, 0.7903], ["O", 0.3595, 0.3082, 0.7356], ["Zr", 0.1582, 0.135, 0.9365], ["Zr", 0.914, 0.1444, 0.8768], ["O", 0.1715, 0.4433, 0.8559], ["Zr", 0.2028, 0.202, 0.7013], ["O", 0.4798, 0.4542, 0.8663], ["O", 0.9858, 0.6706, 0.7286], ["O", 0.8033, 0.1651, 0.961], ["O", 0.8597, 0.5016, 0.7756], ["O", 0.993, 0.5052, 0.671], ["O", 0.9028, 0.5564, 0.9046], ["Zr", 0.7943, 0.3606, 0.9293], ["O", 0.6731, 0.8236, 0.6723], ["Al", 0.6942, 0.9379, 0.8107], ["Al", 0.3406, 0.8224, 0.8801], ["O", 0.333, 0.1511, 0.6726], ["O", 0.0184, 0.0088, 0.6736], ["O", 0.0582, 0.4123, 0.7869], ["O", 0.0943, 0.0702, 0.7857], ["O", 0.261, 0.9208, 0.8965], ["O", 0.8174, 0.9982, 0.9119], ["O", 0.6879, 0.5237, 0.726], ["Zr", 0.62, 0.6625, 0.7026], ["O", 0.6604, 0.1554, 0.9072], ["O", 0.334, 0.6707, 0.6715], ["Zr", 0.5407, 0.4315, 0.8222], ["O", 0.6729, 0.3412, 0.9645], ["O", 0.9359, 0.5271, 0.8325], ["O", 0.4044, 0.2374, 0.7906], ["Zr", 0.3162, 0.606, 0.8231], ["O", 0.3446, 0.4751, 0.91], ["Al", 0.1519, 0.9533, 0.7994], ["Zr", 0.173, 0.4729, 0.933], ["O", 0.3218, 0.1639, 0.9626], ["O", 0.7241, 0.0195, 0.7322], ["O", 0.3019, 0.9512, 0.782], ["O", 0.1894, 0.0016, 0.7201], ["Zr", 0.2615, 0.3271, 0.8707], ["O", 0.512, 0.7138, 0.8405], ["O", 0.3286, 0.4127, 0.8139], ["Zr", 0.6347, 0.9865, 0.9346], ["O", 0.8479, 0.7067, 0.9571], ["O", 0.0013, 0.7769, 0.7969], ["O", 0.6077, 0.3635, 0.9078], ["O", 0.3492, 0.8433, 0.7263], ["O", 0.8456, 0.824, 0.7325], ["Zr", 0.0804, 0.5851, 0.7616], ["O", 0.4915, 0.0064, 0.6728], ["O", 0.9822, 0.0018, 0.9637], ["O", 0.5142, 0.5041, 0.9609], ["Al", 0.8378, 0.8589, 0.9351], ["O", 0.5376, 0.259, 0.846], ["Zr", 0.0652, 0.7541, 0.9215], ["O", 0.4675, 0.9958, 0.8576], ["Al", 0.3215, 0.6713, 0.7107], ["O", 0.1095, 0.2515, 0.9071], ["O", 0.7452, 0.9601, 0.8512], ["O", 0.533, 0.9374, 0.7957], ["Al", 0.3932, 0.8649, 0.7665], ["O", 0.1847, 0.6509, 0.9055], ["Zr", 0.8425, 0.487, 0.6998], ["Zr", 0.2388, 0.2722, 0.7744], ["O", 0.2379, 0.7053, 0.849], ["O", 0.7574, 0.8425, 0.7871], ["Al", 0.3414, 0.9937, 0.6993], ["O", 0.1819, 0.8501, 0.6731], ["O", 0.8212, 0.1633, 0.6717], ["O", 0.6834, 0.8464, 0.961], ["O", 0.0284, 0.929, 0.9133], ["Al", 0.6225, 0.807, 0.874], ["Zr", 0.5518, 0.5166, 0.9156], ["Zr", 0.4574, 0.0787, 0.8155], ["O", 0.161, 0.3144, 0.9637], ["Al", 0.9232, 0.6853, 0.8328], ["O", 0.8764, 0.2776, 0.849], ["Zr", 0.0107, 0.8424, 0.7022], ["Zr", 0.6738, 0.1296, 0.7033], ["O", 0.8422, 0.6695, 0.6729], ["O", 0.2426, 0.0194, 0.8352], ["O", 0.4882, 0.1323, 0.7243], ["O", 0.1547, 0.5387, 0.7265], ["O", 0.5109, 0.5079, 0.6719], ["O", 0.4931, 0.9887, 0.963]]}, "definitions": "The barrier for holes is the channel's valence edge less the insulator's, and that for electrons is the insulator's conduction edge less the channel's. By our own rule, the glass's valence edge passes over one filled level for every 20 anions, which in oxides usually puts it 0.2 to 0.7 eV under the highest, and with nitrogen can put it further. Its conduction edge passes over up to as many empty levels that are spread over fewer than ten atoms.", "run_times": ["r²SCAN and HSE06 on the channel's crystal (8 atoms): 8 s on 16 vCPUs (Intel Xeon).", "melt, quench and vibrations of the glass with PET-MAD, 6 runs (114 atoms): 1,701 to 1,749 s each on 4 vCPUs (AMD EPYC).", "r²SCAN relaxation of the glass in the DFT code, 6 runs (114 atoms): 88 to 669 s each on 16 vCPUs (AMD EPYC).", "levels of the glass in the DFT code, once with HSE06 and twice with dielectric-dependent PBE0, 6 runs (114 atoms): 209 to 320 s each on 16 vCPUs (AMD EPYC).", "melt and quench of the insulator on the channel with PET-MAD, 10 runs (277 atoms): 839 to 2,415 s each on 16 vCPUs (AMD EPYC, Intel Xeon).", "r²SCAN relaxation of the stack in the DFT code, 10 runs (373 atoms): 201 to 491 s each on 16 vCPUs (AMD EPYC, Intel Xeon)."]}